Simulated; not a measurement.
{"formula": "Sb", "space_group": "R-3m", "property": "the elastic constants, and the bulk, shear and Young's moduli, in a hybrid", "method": {"name": "small strains in a hybrid, starting from the crystal as relaxed in r²SCANh", "program": "dft", "run_in": "r²SCANh", "as_run": ["The DFT code strained the relaxed crystal in r²SCANh. Its stresses are corrected for a coarse k-mesh by runs of r²SCAN. r²SCAN has next to no gap there, so that correction is rough. With unscreened exchange a metal's shear constants may be further off."], "by_quantity": ["bulk modulus: r²SCANh, Hill's mean"], "in_general": "The crystal is strained slightly along each independent direction, in the hybrid that relaxed it and its own magnetic order. Each cell's atoms are relaxed on a coarse k-mesh, and r²SCAN's change of stress on a fine one corrects for that, except in a magnetic or correlated insulator, or where a strain nearly closes r²SCAN's gap. The moduli are Hill's means at 0 K. The DFT code relaxes the crystal and each strained cell's atoms, and gives the stresses. Our own scripts combine them and fit the constants."}, "caution": "Some of these results are doubtful; see the notes after them.", "values": {"bulk_modulus_in_GPa": 35, "shear_modulus_in_GPa": 25, "Young's_modulus_in_GPa": 61}, "structure": {"cell": {"a": 4.322, "c": 11.707}, "sites": [["Sb", "6c", 0, 0, 0.2303]], "relaxed_in": "r²SCANh", "starting_structure": "a measured one from the Crystallography Open Database"}, "notes_on_the_results": {"notes": ["The DFT code strained the relaxed crystal in r²SCANh. Its stresses are corrected for a coarse k-mesh by runs of r²SCAN. r²SCAN has next to no gap there, so that correction is rough. With unscreened exchange a metal's shear constants may be further off.", "Elastic constants in GPa (atoms relaxed under strains of about 2%, x along a and y in the plane of a and b): C₁₁ = 100, C₁₂ = 27.7, C₁₃ = 19.9, C₃₃ = 31.0, C₄₄ = 31.1, C₁₄ = −18.9.", "A polycrystal, by Hill's mean: bulk modulus 34.7 GPa, shear modulus 25.2 GPa, Young's modulus 60.8 GPa, Poisson's ratio 0.21. The crystal is so anisotropic that the mean is only a rough guide, since Reuss's and Voigt's bounds put the bulk modulus between 28.8 and 40.7 GPa and the shear modulus between 19.8 and 30.6 GPa.", "With 1,024 k-points on the coarse mesh in place of 729, the bulk and shear moduli are 34.6 and 25.6 GPa, and single strains' stiffnesses move by up to 4%.", "Held at the hybrid's lattice and not its own, and with its atoms relaxed, r²SCAN gives a bulk modulus of 33.5 GPa and a shear modulus of 24.0 GPa."], "on_the_method": {"caveats": ["With 1,024 k-points on the coarse mesh in place of 729, the bulk and shear moduli are 34.6 and 25.6 GPa, and single strains' stiffnesses move by up to 4%."]}}, "run_times": {"this_calculation": ["r²SCAN relaxation in a fixed cell for the elastic constants, 5 runs (2 atoms, 19×19×19 k-mesh): from 25 s (4 steps) to 1.9 min (5 steps) on 16 vCPUs (Intel Xeon), summing to 6.1 min.", "r²SCANh relaxation in a fixed cell for the elastic constants, 4 runs (2 atoms, 9×9×9 k-mesh): from 1.9 min (2 steps) to 4.3 min (3 steps) on 16 vCPUs, summing to 13 min.", "r²SCAN single point for the elastic constants, 8 runs (2 atoms): from 6 s (9×9×9 k-mesh) to 9 s (1,024 k-points) on 4 vCPUs (Intel Xeon), summing to 59 s.", "r²SCAN single point for the elastic constants, 4 runs (2 atoms, 19×19×19 k-mesh): 6 to 17 s each on 16 vCPUs, summing to 47 s.", "r²SCANh single point for the elastic constants, 4 runs (2 atoms, 1,024 k-points): 91 s to 2.0 min each on 16 vCPUs, summing to 7.2 min.", "Together these used 7.3 vCPU-hours."]}}